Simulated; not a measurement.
{"formula": "Ca3PdSi3", "space_group": "C2/m", "property": "optical response and colour of a metal", "method": {"name": "r²SCAN", "program": "dft", "known_error": "In our tests on 21 metals, its reflectance near 633 nm missed the measured one by 4 percentage points in the median, but by 19 to 28 in copper, TiN and AuAl₂, and in an earlier test by 38 in VN."}, "notes": ["The spectrum is that of independent particles, without local fields or spin–orbit coupling. The free electrons' damping isn't calculated, but taken as 0.1 eV. The transitions between bands are smeared by 0.1 eV, and their lifetimes, which would smooth peaks and dips, are left out.", "A reflectance is a flat surface's at normal incidence, and the colour is that of its mirror reflection in daylight. They and ε are means over polarisations. The film is free-standing and has that mean ε, and the sunlight is AM1.5G. The sphere is far smaller than the wavelength, and a value for a range is a mean over photon energy. The dip is the lowest clear local minimum from 390 to 750 nm, and its place is only rough.", "The lowest plasmon is taken as the first energy at which ε₁ rises through zero with an ε₂ under 2, or under 5 if that zero is sharp. The strongest peak of energy loss can lie far higher. Over 8 eV ε₁ often grazes zero, so the plasmon can be many eV wide, and another zero could have counted. Its energy hasn't been tested against measurement."], "values": {"unscreened_plasma_energy_of_free_electrons_eV": 2.73, "least_unscreened_plasma_energy_over_polarisations_eV": 1.85, "polarisation_of_plasmon_and_onset": "in the direction in which the crystal conducts best", "lowest_plasmon_eV": 13.97, "interband_onset_eV": null, "reflectance_percent": {"450 nm": 45, "550 nm": 40, "633 nm": 37, "650 nm": 36}, "permittivity_at_633_nm": {"ε1": 8.2, "ε2": 11}, "dip_in_reflectance": {"wavelength_nm": 680, "reflectance_percent": 36}, "interband_ε2": {"0.5 eV": 28, "0.75 eV": 18, "1 eV": 13, "1.25 eV": 13, "1.5 eV": 11, "2 eV": 12, "3 eV": 11, "5 eV": 6.8}, "colour_CIELAB": {"L*": 69, "a*": -1, "b*": -5, "C*": 5}, "sunlight_absorbed_by_an_opaque_piece_percent": 56, "daylight_through_a_10_nm_film_percent": 33, "width_of_hyperbolic_range_eV": 0.0, "absorption_of_a_small_sphere_in_water_um2_per_um3": {"400 to 700 nm": 14, "700 to 1350 nm": 8.7}, "mean_interband_ε2_from_800_to_2500_nm": 15}, "structure": {"cell": {"a": 10.578, "b": 4.396, "c": 13.969, "beta": 111.07}, "sites": [["Ca", "4i", 0.0322, 0, 0.3779], ["Ca", "4i", 0.103, 0, 0.9222], ["Ca", "4i", 0.2473, 0, 0.2314], ["Pd", "4i", 0.2487, 0, 0.5961], ["Si", "4i", 0.3749, 0, 0.4633], ["Si", "4i", 0.3985, 0, 0.9235], ["Si", "4i", 0.4534, 0, 0.7689]], "relaxed_in": "r²SCAN", "starting_structure": "a guess, made by putting other elements into a known structure and scaling its cell"}, "ground_state": {"method": "r²SCAN", "program": "dft", "energy_above_hull_meV_per_atom": 10, "magnetic_order": "none"}, "notes_on_the_results": {"notes": ["The free electrons' plasma energy is 2.73 eV (3.6 along b, 2.4 at 11° from a and 1.8 at 11° from c). The plasmon is given for light polarised in the direction in which the crystal conducts best. That polarisation's ε₁ first rises through zero at 1.47 eV, but with an ε₂ of 7.6 that is too damped to count as a plasmon. The lowest zero that is sharp, or has little loss, is the plasmon at 13.97 eV.", "Up to 8 eV, the mean ε₂ of the transitions between bands has a local peak of 14 at 2.5 eV. For light polarised in the direction in which the crystal conducts best, the ε₂ of the transitions between bands is already over 1 at 0.3 eV, the lowest energy that is looked at, so no onset is given. A clear window, in which it stays under 1 just above the plasmon, is looked for only where the plasmon lies under 5 eV.", "At 633 nm, by axis, ε is 4.8 + 9.3i at 35° from a, 5.2 + 6.1i along b and 15 + 19i at 14° from c. Depending on the polarisation, the reflectance runs from 27 to 48%, a contrast of 20 points by the unrounded values.", "The absorption of a small sphere of it in water has no strong, clear peak between 0.5 and 5 eV, but rises to 67 μm² per μm³ by 5 eV. The sphere's plasmon needs ε₁ near −3.5 and a small ε₂.", "From 2.50 eV to 4.78 eV, ε₁ is negative for one polarisation and positive for another, and that is the widest of several such stretches. But to count as hyperbolic it has to be larger in size than ε₂ in both, and no such range is 0.05 eV wide. Within that stretch it comes nearest at 2.96 eV, where ε is −3.5 + 12i nearly perpendicular to the ab plane and 3.9 + 8.3i along b."]}, "run_times": {"this_property": ["r²SCAN single point with independent-particle optics (14 atoms, 225 k-points, 188 bands, k·p interpolation between the k-points): 59 s on 16 vCPUs (AMD EPYC)."]}}